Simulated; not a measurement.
{"formula": "Rb2TcI5Br", "space_group": "I4mm", "property": "band gap", "method": {"name": "HSE06, without phonons or spin–orbit coupling", "program": "dft", "known_error": "In our one test on a magnet of a 4d or 5d metal HSE06's gap was about 2 eV wider than the measured one, and in 44 magnetic insulators of 3d metals it missed by 0.7 eV on average."}, "notes": ["Whether the gap is direct is judged in the zone of the magnetic cell, which is twice as large as the crystal's primitive cell and folds its bands.", "Spin–orbit coupling, which is left out, may change this gap.", "The remaining notes are on the crystal's structure and ground state.", "r²SCAN+rVV10 can choose the wrong magnetic order, or give one to a crystal that really has none."], "values": {"band_gap_eV": 1.79, "gap_type": "direct", "least_direct_gap_eV": 1.79, "band_gap_with_spin_orbit_eV": null}, "structure": {"cell": {"a": 7.937, "c": 10.959}, "sites": [["Rb", "4b", 0, 0.5, 0], ["Tc", "2a", 0, 0, 0.2473], ["I", "2a", 0, 0, 0.495], ["I", "8c", 0.2441, 0.2441, 0.2496], ["Br", "2a", 0, 0, 0.0162]], "relaxed_in": "r²SCAN+rVV10", "starting_structure": "a calculated one from the Alexandria database"}, "ground_state": {"method": "r²SCAN+rVV10", "program": "dft", "energy_above_hull_meV_per_atom": 6, "band_gap_eV": 1.09, "band_gap_with_spin_orbit_eV": 0.92, "magnetic_order": "antiferromagnetic"}, "notes_on_the_results": {"notes": ["HSE06 with spin–orbit coupling isn't set up here for magnets. The change that the coupling makes in r²SCAN+rVV10 would leave a gap of 1.62 eV, but what it does to this partly filled shell there needn't hold in HSE06."]}, "run_times": {"this_property": ["HSE06 single point with band energies (18 atoms, 16 k-points, bands at 4 k-points, spin-polarised): 1.9 min on 32 vCPUs (Intel Xeon)."]}}